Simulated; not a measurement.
{"formula": "Ba4RhIr2O10", "space_group": "Cmc2_1", "property": "Mössbauer parameters", "of": {"nucleus": "193Ir"}, "method": {"name": "r²SCAN", "program": "dft", "known_error": "These runs use the DFT code's usual PAW data, as the ground state did."}, "notes": ["The hyperfine field rests on the calculated magnetic order, leaves out its orbital and dipolar parts, which can be as large, and isn't given as a value. It has hardly been tested at this nucleus, and may be several times off.", "Spin–orbit coupling is left out, which can move the gradients at and beside Ir. In our tests it moved some heavy elements' by next to nothing, and Bi's in Bi₂Se₃ by over half.", "The gradients are those of the magnetic state, whose order, uneven filling of the orbitals or slight distortion can give a site a gradient or an asymmetry that the structure's symmetry forbids.", "The gradient at Ir depends on how its open d shell is filled, which spin–orbit coupling, left out here, can change. In our tests on four salts of Fe with nearly degenerate d orbitals, the splittings were mostly 1.6 to 3 times too large.", "The remaining notes are on the crystal's structure and ground state.", "The magnetic orders were compared without spin–orbit coupling, which is strong on Ir, and can change which is lowest.", "r²SCAN can choose the wrong magnetic order, or give one to a crystal that really has none."], "caution": "The crystal's structure or ground state is in some doubt; see the notes after the results.", "values": {"sites": {"Ir1": {"isomer_shift_mm_per_s": -0.49, "quadrupole_splitting_mm_per_s": 4.78, "Vzz_1e21_V_per_m2": 30.7, "asymmetry": 0.23, "Vzz_axis": "at 48° to its shortest bond (to O)", "contact_hyperfine_field_T": null}, "Ir2": {"isomer_shift_mm_per_s": -0.83, "quadrupole_splitting_mm_per_s": 5.13, "Vzz_1e21_V_per_m2": 32.9, "asymmetry": 0.25, "Vzz_axis": "at 55° to its shortest bond (to O)", "contact_hyperfine_field_T": null}}, "mean_isomer_shift_mm_per_s": -0.66}, "structure": {"cell": {"a": 5.778, "b": 13.245, "c": 13.234}, "sites": [["Ba", "4a", 0, 0.0051, 0], ["Ba", "4a", 0, 0.2113, 0.2392], ["Ba", "4a", 0, 0.2894, 0.5194], ["Ba", "4a", 0, 0.4917, 0.7603], ["Rh", "4a", 0, 0.3724, 0.03], ["Ir", "4a", 0, 0.13, 0.7329], ["Ir", "4a", 0, 0.2495, 0.8807], ["O", "4a", 0, 0.0173, 0.2208], ["O", "4a", 0, 0.2106, 0.0275], ["O", "4a", 0, 0.2896, 0.7319], ["O", "4a", 0, 0.4795, 0.5421], ["O", "8b", 0.229, 0.1365, 0.848], ["O", "8b", 0.2286, 0.3602, 0.9136], ["O", "8b", 0.2456, 0.1427, 0.6329]], "relaxed_in": "r²SCAN", "starting_structure": "a guess, made by putting other elements into another crystal's structure, and relaxing or resizing it with learned potentials"}, "ground_state": {"method": "r²SCAN", "program": "dft", "energy_above_hull_meV_per_atom": 0, "magnetic_order": "ferromagnetic", "kind_of_order_is_decided_in_this_method": false}, "notes_on_the_results": {"notes": ["The parameters are for atoms at rest. Velocities are for the γ ray of 73 keV. The splitting has the sign of eQVzz, for the ground level's tabulated quadrupole moment Q of +751 mb (Stone, IAEA, INDC(NDS)-0833, 2021). A site's number counts its element's sites in the structure's order.", "At Ir1 the calculation gives a contact hyperfine field of −25.3 T, counted as positive along the crystal's net spin moment.", "At Ir2 the calculation gives a contact hyperfine field of −1.3 T, counted as positive along the crystal's net spin moment.", "By Löwdin's projections in the DFT code, Ir1's d orbitals hold 6.94 electrons, and dxy + dx²−y² − (dxz + dyz)/2 − dz² is +0.39, with z along the axis of Vzz; Ir2's d orbitals hold 7.10 electrons, and dxy + dx²−y² − (dxz + dyz)/2 − dz² is +0.48, with z along the axis of Vzz. These counts move charge from anions to cations, so they compare only between sites with like neighbours, and to about 0.03 electron. A positive imbalance makes Vzz more positive, but uneven p orbitals, which aren't counted, often outweigh it.", "The isomer shift is against Ir metal, from the density at the nucleus by a straight line that is fitted to the measured shifts of 7 sites. So few sites make the known error itself unsure, and five of them are complex ions, which we calculated in salts of our own choice.", "The remaining notes are on the crystal's structure and ground state.", "The crystal's relaxation began in space group Cc with 34 atoms in the primitive cell, and ended within 0.03 Å of the higher symmetry of space group Cmc2_1.", "The magnetic order is undecided, since the lowest states are too close to rank with confidence.", "Without a U, the gap in r²SCAN of a compound with moments on an open d shell can be several times too narrow.", "We don't give the band gap with spin–orbit coupling, which is in doubt."]}, "run_times": {"this_property": ["r²SCAN single point with electric field gradients (34 atoms, 80 k-points, spin-polarised): 4.0 min on 16 vCPUs (Intel Xeon).", "r²SCAN single point (34 atoms, 80 k-points, spin-polarised): 90 s on 16 vCPUs (AMD EPYC).", "Together these used 87 vCPU-minutes."]}}